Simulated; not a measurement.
{"formula": "Co2TiSi", "space_group": "Fm-3m", "property": "cell", "units": {"volume": "Å³ per atom", "a": "Å"}, "notes": ["A calculated cell leaves out zero-point and thermal expansion, unless its method names them.", "The starting structure is a calculated one from the Materials Project, with 4 atoms in the primitive cell.", "Each ground state has the lowest of a few collinear magnetic orders, which needn't be the real crystal's.", "A method without structure_from relaxed the crystal itself. Its time sums all of its runs on this crystal, with any search of magnetic orders. A method with structure_from starts from that ground state, whose runs its time leaves out, and so does one with relaxed_again_from, which then relaxes the crystal by its own method. Runs on elements and free atoms, which many crystals share, are mostly left out too. Machines differ, so like runs' times can differ severalfold. K-points are counted before symmetry."], "calculated": {"learned potentials": [{"method": "MACE-MPA-0 (a learned potential that was trained on PBE), at its own relaxed structure and not DFT's", "program": "UPET 0.3.1; MACE 0.3.16; ASE 3.30", "calculation": "a look by learned potentials", "values": {"volume": 11.61}, "vCPU_hours": 0.26, "longest_run": "The learned potentials MACE-MPA-0, PET-MAD, PET-OMat and PET-OMATPES, relaxation in each (2 atoms): 41 s on 4 vCPUs (AMD EPYC)", "time_is_shared_with": ["PET-OMATPES", "PET-OMat"]}, {"method": "PET-OMat (a learned potential that was trained on PBE), at its own relaxed structure and not DFT's", "program": "UPET 0.3.1; MACE 0.3.16; ASE 3.30", "calculation": "a look by learned potentials", "values": {"volume": 11.85}, "vCPU_hours": 0.26, "longest_run": "The learned potentials MACE-MPA-0, PET-MAD, PET-OMat and PET-OMATPES, relaxation in each (2 atoms): 41 s on 4 vCPUs (AMD EPYC)", "time_is_shared_with": ["PET-OMATPES", "MACE-MPA-0"]}, {"method": "PET-OMATPES (a learned potential that was trained on r²SCAN), at its own relaxed structure and not DFT's", "program": "UPET 0.3.1; MACE 0.3.16; ASE 3.30", "calculation": "a look by learned potentials", "values": {"volume": 11.65}, "vCPU_hours": 0.26, "longest_run": "The learned potentials MACE-MPA-0, PET-MAD, PET-OMat and PET-OMATPES, relaxation in each (2 atoms): 41 s on 4 vCPUs (AMD EPYC)", "time_is_shared_with": ["PET-OMat", "MACE-MPA-0"]}], "the local density approximation": [{"method": "LDA", "program": "our DFT code", "values": {"volume": 11.1, "a": 5.621}, "magnetic_order": "ferromagnetic", "vCPU_hours": 0.78, "longest_run": "Our DFT code, LDA single point (8 atoms, 512 k-points, spin-polarised, light settings): 45 s on 16 vCPUs (AMD EPYC)"}], "GGAs": [{"method": "AM05", "program": "VASP 6.6.1", "values": {"volume": 11.41, "a": 5.672}, "magnetic_order": "ferromagnetic"}, {"method": "BLYP", "program": "our DFT code", "values": {"volume": 12.35, "a": 5.825}, "magnetic_order": "ferromagnetic", "vCPU_hours": 0.21, "longest_run": "Our DFT code, BLYP relaxation (8 atoms, 392 k-points, spin-polarised, 8 steps): 30 s on 4 vCPUs (Intel Xeon)"}, {"method": "PBE", "program": "VASP 6.6.1", "values": {"volume": 11.88, "a": 5.75}, "magnetic_order": "ferromagnetic"}, {"method": "PBE", "program": "our DFT code", "values": {"volume": 11.88, "a": 5.75}, "magnetic_order": "ferromagnetic", "vCPU_hours": 0.28, "longest_run": "Our DFT code, PBE single point (16 atoms, 432 k-points, spin-polarised): 34 s on 4 vCPUs (Intel Xeon)"}, {"method": "PBEsol", "program": "our DFT code", "values": {"volume": 11.47, "a": 5.683}, "magnetic_order": "ferromagnetic", "vCPU_hours": 0.35, "longest_run": "Our DFT code, PBEsol relaxation (8 atoms, 392 k-points, spin-polarised, 13 steps): 48 s on 4 vCPUs (Intel Xeon)"}, {"method": "PBEsol", "program": "VASP 6.6.1", "values": {"volume": 11.47, "a": 5.683}, "magnetic_order": "ferromagnetic"}, {"method": "revPBE", "program": "our DFT code", "values": {"volume": 12.08, "a": 5.781}, "magnetic_order": "ferromagnetic", "vCPU_hours": 0.18, "longest_run": "Our DFT code, revPBE relaxation (8 atoms, 392 k-points, spin-polarised, 7 steps): 27 s on 4 vCPUs (Intel Xeon)"}, {"method": "RPBE", "program": "our DFT code", "values": {"volume": 12.15, "a": 5.793}, "magnetic_order": "ferromagnetic", "vCPU_hours": 0.18, "longest_run": "Our DFT code, RPBE relaxation (8 atoms, 392 k-points, spin-polarised, 7 steps): 24 s on 4 vCPUs (Intel Xeon)"}], "GGAs with dispersion forces": [{"method": "BEEF-vdW", "program": "VASP 6.6.1", "values": {"volume": 11.95, "a": 5.761}, "magnetic_order": "ferromagnetic"}, {"method": "optB86b-vdW", "program": "VASP 6.6.1", "values": {"volume": 11.68, "a": 5.717}, "magnetic_order": "ferromagnetic"}, {"method": "optB88-vdW", "program": "VASP 6.6.1", "values": {"volume": 11.85, "a": 5.745}, "magnetic_order": "ferromagnetic"}, {"method": "PBE+D3", "program": "our DFT code", "values": {"volume": 11.47, "a": 5.683}, "magnetic_order": "ferromagnetic", "vCPU_hours": 0.32, "longest_run": "Our DFT code, PBE+D3 single point (16 atoms, 486 k-points, spin-polarised): 33 s on 4 vCPUs (Intel Xeon)"}, {"method": "rev-vdW-DF2", "program": "VASP 6.6.1", "values": {"volume": 11.7, "a": 5.72}, "magnetic_order": "ferromagnetic"}, {"method": "revPBE+D3", "program": "our DFT code", "values": {"volume": 11.27, "a": 5.65}, "magnetic_order": "ferromagnetic", "vCPU_hours": 0.33, "longest_run": "Our DFT code, revPBE+D3 single point (16 atoms, 486 k-points, spin-polarised): 42 s on 4 vCPUs (Intel Xeon)"}, {"method": "rVV10", "program": "VASP 6.6.1", "values": {"volume": 12.01, "a": 5.77}, "magnetic_order": "ferromagnetic"}, {"method": "vdW-DF-cx", "program": "VASP 6.6.1", "values": {"volume": 11.55, "a": 5.696}, "magnetic_order": "ferromagnetic"}, {"method": "vdW-DF2", "program": "VASP 6.6.1", "values": {"volume": 12.55, "a": 5.856}, "magnetic_order": "ferromagnetic"}, {"method": "vdW-DF3-opt2", "program": "VASP 6.6.1", "values": {"volume": 11.66, "a": 5.714}, "magnetic_order": "ferromagnetic"}], "meta-GGAs": [{"method": "LAK", "program": "VASP 6.6.1", "values": {"volume": 12.13, "a": 5.79}, "magnetic_order": "ferromagnetic"}, {"method": "MS2", "program": "VASP 6.6.1", "notes": ["In our tests on magnetic metals, MS2's runs in VASP on one structure settled in states up to 0.17 eV per atom apart."], "values": {"volume": 11.65, "a": 5.712}, "magnetic_order": "ferromagnetic"}, {"method": "OFR2", "program": "VASP 6.6.1", "values": {"volume": 11.56, "a": 5.697}, "magnetic_order": "ferromagnetic"}, {"method": "revTPSS", "program": "VASP 6.6.1", "values": {"volume": 11.5, "a": 5.688}, "magnetic_order": "ferromagnetic"}, {"method": "r²SCAN", "program": "our DFT code", "values": {"volume": 11.66, "a": 5.714}, "magnetic_order": "ferromagnetic", "vCPU_hours": 0.31, "longest_run": "Our DFT code, r²SCAN single point (8 atoms, 864 k-points, spin-polarised): 26 s on 4 vCPUs (Intel Xeon)"}, {"method": "r²SCAN", "program": "VASP 6.6.1", "values": {"volume": 11.64, "a": 5.711}, "magnetic_order": "ferromagnetic"}, {"method": "r²SCAN", "program": "ABINIT 10.8.3", "values": {"volume": 11.71, "a": 5.722}, "magnetic_order": "ferromagnetic"}, {"method": "r²SCAN+D3", "program": "our DFT code", "values": {"volume": 11.47, "a": 5.684}, "magnetic_order": "ferromagnetic", "vCPU_hours": 0.37, "longest_run": "Our DFT code, r²SCAN+D3 single point (8 atoms, 864 k-points, spin-polarised): 27 s on 4 vCPUs (Intel Xeon)"}, {"method": "r²SCAN+D4", "program": "our DFT code", "values": {"volume": 11.57, "a": 5.699}, "magnetic_order": "ferromagnetic", "vCPU_hours": 0.32, "longest_run": "Our DFT code, r²SCAN+D4 single point (16 atoms, 216 k-points, spin-polarised, light settings): 24 s on 4 vCPUs (Intel Xeon)"}, {"method": "r²SCAN+rVV10", "program": "our DFT code", "values": {"volume": 11.58, "a": 5.701}, "magnetic_order": "ferromagnetic", "vCPU_hours": 0.38, "longest_run": "Our DFT code, r²SCAN+rVV10 relaxation (8 atoms, 500 k-points, spin-polarised, 7 steps): 14 s on 16 vCPUs (Intel Xeon)"}], "hybrid functionals": [{"method": "B3LYP", "program": "our DFT code", "values": {"volume": 12.06, "a": 5.778}, "magnetic_order": "ferromagnetic", "vCPU_hours": 7.4, "longest_run": "Our DFT code, B3LYP relaxation (8 atoms, 256 k-points, spin-polarised, 5 steps): 13 min on 16 vCPUs (Intel Xeon)"}, {"method": "HSE06", "program": "our DFT code", "values": {"volume": 11.76, "a": 5.731}, "magnetic_order": "ferromagnetic", "vCPU_hours": 4.9, "longest_run": "Our DFT code, HSE06 relaxation (8 atoms, 256 k-points, spin-polarised, 6 steps): 6.0 min on 16 vCPUs (AMD EPYC)"}, {"method": "HSE06+D3", "program": "our DFT code", "values": {"volume": 11.23, "a": 5.643}, "magnetic_order": "ferromagnetic", "vCPU_hours": 5.8, "longest_run": "Our DFT code, HSE06+D3 relaxation (8 atoms, 256 k-points, spin-polarised, 5 steps): 8.8 min on 16 vCPUs (Intel Xeon)"}, {"method": "HSEsol", "program": "our DFT code", "values": {"volume": 11.43, "a": 5.677}, "magnetic_order": "ferromagnetic", "vCPU_hours": 4.6, "longest_run": "Our DFT code, HSEsol relaxation (8 atoms, 256 k-points, spin-polarised, 5 steps): 7.7 min on 16 vCPUs (Intel Xeon)"}, {"method": "PBE0", "program": "our DFT code", "values": {"volume": 11.75, "a": 5.729}, "magnetic_order": "ferromagnetic", "vCPU_hours": 6.6, "longest_run": "Our DFT code, PBE0 relaxation (8 atoms, 256 k-points, spin-polarised, 6 steps): 7.8 min on 16 vCPUs (AMD EPYC)"}, {"method": "r²SCAN0", "program": "our DFT code", "values": {"volume": 11.75, "a": 5.728}, "magnetic_order": "ferrimagnetic", "vCPU_hours": 7.0, "longest_run": "Our DFT code, r²SCAN0 relaxation (8 atoms, 256 k-points, spin-polarised, 6 steps): 9.4 min on 16 vCPUs (AMD EPYC)"}, {"method": "r²SCANh", "program": "our DFT code", "values": {"volume": 11.65, "a": 5.713}, "magnetic_order": "ferromagnetic", "vCPU_hours": 6.1, "longest_run": "Our DFT code, r²SCANh relaxation (8 atoms, 256 k-points, spin-polarised, 5 steps): 11 min on 16 vCPUs (Intel Xeon)"}]}, "without_a_value": [{"methods": ["SCAN in VASP"], "why": "Our set-up doesn't run it."}, {"methods": ["PBE+U in our DFT code"], "why": "Our set-up doesn't run it: PBE+U's Hubbard U and elements' energies were fitted to oxides, and don't hold in an alloy."}, {"methods": ["r²SCAN-L in VASP"], "why": "It gave no result. The electrons settled in another state when the bands were calculated."}]}